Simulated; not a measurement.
{"formula": "MnPdPt2", "space_group": "P4/mmm", "property": "altermagnetism and spin splitting", "method": {"name": "r²SCAN", "program": "dft", "known_error": "Its classing of a given order agreed with a second analysis for all 137 antiferromagnets in our tests, so it is as sure as the calculated order and structure."}, "notes": ["In the calculated order, spins are opposed in all of the Mn–Mn pairs at 2.77 Å and in none at 3.91 Å. The real crystal's pattern can be another.", "The values leave out spin–orbit coupling.", "The remaining notes are on the crystal's structure and ground state.", "r²SCAN can give a metal moments that are too large, or that the real one lacks, and can choose the wrong order."], "caution": "The crystal's structure or ground state is in some doubt; see the notes after the results.", "structure": {"cell": {"a": 2.766, "c": 7.769}, "sites": [["Mn", "1a", 0, 0, 0], ["Pd", "1b", 0, 0, 0.5], ["Pt", "2h", 0.5, 0.5, 0.2377]], "relaxed_in": "r²SCAN", "starting_structure": "a calculated one from the Alexandria database"}, "values": {"is_altermagnet": false, "largest_spin_moment_within_a_sphere_μB": 3.94}, "ground_state": {"method": "r²SCAN", "program": "dft", "energy_above_hull_meV_per_atom": 30, "magnetic_order": "antiferromagnetic"}, "notes_on_the_results": {"notes": ["It isn't an altermagnet, since a translation takes one spin's atoms to the other's, which makes the two spins' bands the same at every k-point. None of the orders that were searched is one.", "The remaining notes are on the crystal's structure and ground state.", "Another structure of this formula, one from Alexandria in space group P4/mmm too but with its atoms arranged differently, lies 30 meV per atom below the crystal."]}}